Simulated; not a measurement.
{"formula": "BaEuAl4O8", "space_group": "Imm2", "property": "refractive index and optical absorption", "method": {"name": "r²SCAN by independent particles, moved to HSE06's gap, without excitons, local fields, phonons or spin–orbit coupling", "program": "dft", "known_error": "We have no test on magnets, and in our tests on 54 other crystals with direct gaps over 1.2 eV, it missed the refractive index measured below the gap by 3% on average."}, "notes": ["The onsets share the error of HSE06's gap. In our tests on three rock-salt chalcogenides of divalent europium, HSE06's gap was 1 to 1.5 eV narrower than the measured one, and we have no test on its other compounds.", "The remaining notes are on the crystal's structure and ground state.", "r²SCAN can make the volume of a compound of divalent Eu 5% too small.", "r²SCAN puts europium's filled 4f states too high, so the real gap may be much wider than r²SCAN's.", "r²SCAN can choose the wrong magnetic order, or give one to a crystal that really has none."], "caution": "Some of these results are doubtful; see the notes after them.", "structure": {"cell": {"a": 8.332, "b": 9.11, "c": 5.08}, "sites": [["Ba", "2a", 0, 0, 0], ["Eu", "2b", 0, 0.5, 0.4479], ["Al", "8e", 0.2032, 0.3332, 0.9665], ["O", "4c", 0.2122, 0, 0.5741], ["O", "4d", 0, 0.3292, 0.0529], ["O", "8e", 0.2165, 0.3228, 0.6211]], "relaxed_in": "r²SCAN", "starting_structure": "a guess, made by putting other elements into another crystal's structure, and relaxing or resizing it with learned potentials"}, "values": {"refractive_index_at_long_wavelengths": 1.69, "electronic_permittivity": 2.85, "refractive_index_at_589_nm": 1.72, "refractive_index_at_589_nm_by_polarisation": {"along a": 1.72, "along b": 1.72, "along c": 1.73}, "birefringence_at_long_wavelengths": 0.006, "birefringence_at_589_nm": 0.012, "abbe_number": null, "onset_of_direct_absorption_at_1_per_μm_eV": 2.51, "onset_above_band_gap_eV": 0.25, "onset_of_direct_absorption_at_10_per_μm_eV": 8.14, "direct_absorption_at_589_nm_per_μm": 0, "efficiency_of_an_ideal_solar_cell_0.5_μm_thick_by_direct_absorption_percent": 9.1}, "ground_state": {"method": "r²SCAN", "program": "dft", "energy_above_hull_meV_per_atom": 0, "magnetic_order": "ferromagnetic", "kind_of_order_is_decided_in_this_method": false}, "notes_on_the_results": {"notes": ["Every transition is moved up by 1.96 eV, which makes the least direct gap 2.27 eV, as in HSE06. That is also its band gap, to within 0.02 eV.", "The transition across r²SCAN's least direct gap, at Γ, is forbidden or nearly so: its Kane energy 2|p|²/m is under 0.01 eV. No transition at that point up to 3.0 eV higher has a mean Kane energy of 1 eV.", "Some polarisation reaches 1 per μm at 2.49 eV, and at 3.34 eV all of them do, a spread of 0.85 eV. By axis, it is first reached at 2.50 eV along a, 3.34 eV along b and 2.49 eV along c. In between, the strongest absorption falls back to 1.4 per μm, at 3.23 eV.", "Up to 9 eV, the mean ε₂, smoothed by 0.1 eV, has peaks of 0.30 at 3.5 eV, 0.43 at 4.2 eV and 0.48 at 4.8 eV.", "The mean index rises by 0.0414 from 656 to 486 nm, for an Abbe number of 17.5, which doesn't count, since the crystal absorbs at or near those wavelengths.", "Sunlight (AM1.5G) offers 9.7 mA/cm² above the band gap of 2.26 eV, of which a film 500 nm thick on a mirror, with no reflection at its front, absorbs 5.1. With only the radiative loss of a perfect absorber with that gap, a film's efficiency would be 9.1%. That is as uncertain as the absorption near the edge.", "The shift exceeds the gap that it corrects, so the strength of the absorption near the edge is uncertain. Where that absorption is strong, the index is uncertain too, even at long wavelengths. In a magnet one shift for all transitions is crude, and those within an ion's own shell, which colour many such crystals, are missing. r²SCAN misplaces the f levels of Eu, so the transitions from or to them are unreliable.", "The remaining notes are on the crystal's structure and ground state.", "The magnetic order is undecided, since the lowest states are too close to rank with confidence."]}, "run_times": {"this_property": ["HSE06 single point with band energies (14 atoms, 45 k-points, bands at 6 k-points, spin-polarised): 46 s on 16 vCPUs (Intel Xeon).", "r²SCAN single point with independent-particle optics (14 atoms, 256 k-points, 128-point k-mesh for the optics, 106 bands, k·p interpolation between the k-points, spin-polarised): 50 s on 16 vCPUs (Intel Xeon).", "r²SCAN single point with independent-particle optics (14 atoms, 256 k-points, 1 k-point for the optics, 34 empty bands, spin-polarised): 65 s on 16 vCPUs (Intel Xeon).", "Together these used 43 vCPU-minutes."]}}